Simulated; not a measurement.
{"formula": "C4H6O2S2", "space_group": "P-1", "property": "band gap", "method": {"name": "HSE06, without phonons or spin–orbit coupling, but for the values that name the coupling", "program": "dft", "known_error": ""}, "notes": ["HSE06's band edges were sought on its k-mesh, at points where the ground state's bands lie at or near their edges, and where its own levels pointed to a narrower gap. So a place that symmetry doesn't fix is usually taken from those bands, and is only rough.", "Coordinates of k are in the reciprocal axes of the conventional cell."], "values": {"band_gap_eV": 3.68, "gap_type": "indirect", "valence_top_at": "zone-boundary point k = (0, 0.5, 0.5)", "conduction_bottom_at": "zone-boundary point k = (0.5, 0.5, 0.5)", "least_direct_gap_eV": 3.78, "least_direct_gap_at": "near k = (0.06, 0.18, −0.43)", "band_gap_with_spin_orbit_eV": 3.68}, "structure": {"cell": {"a": 5.173, "b": 5.676, "c": 10.468, "alpha": 84.91, "beta": 90.05, "gamma": 71.25}, "sites": [["C", "2i", 0.0518, 0.2211, 0.1156], ["C", "2i", 0.1043, 0.3863, 0.2109], ["C", "2i", 0.1312, 0.3708, 0.786], ["C", "2i", 0.1574, 0.2479, 0.3455], ["H", "2i", 0.0578, 0.2223, 0.7582], ["H", "2i", 0.2245, 0.356, 0.4119], ["H", "2i", 0.2164, 0.9085, 0.0443], ["H", "2i", 0.2432, 0.3144, 0.8776], ["H", "2i", 0.2907, 0.4273, 0.1821], ["H", "2i", 0.3056, 0.0608, 0.3477], ["O", "2i", 0.1614, 0.7258, 0.9489], ["O", "2i", 0.2594, 0.0164, 0.1077], ["S", "2i", 0.1656, 0.7832, 0.6036], ["S", "2i", 0.3718, 0.4075, 0.6621]], "relaxed_in": "r²SCAN+rVV10", "starting_structure": "a measured one from the Crystallography Open Database"}, "ground_state": {"method": "r²SCAN+rVV10", "program": "dft", "energy_above_hull_meV_per_atom": 133, "band_gap_eV": 2.7, "magnetic_order": "none"}, "notes_on_the_results": {"notes": ["Spin–orbit coupling doesn't change the gap in r²SCAN on this structure, and so is taken not to change HSE06's.", "The remaining notes are on the crystal's structure and ground state.", "Its volume ends 5% smaller than in the measured structure from which it began. The calculation leaves out thermal and zero-point expansion."]}, "run_times": {"this_property": ["HSE06 single point with band energies (28 atoms, 32 k-points, bands at 6 k-points): 19 s on 16 vCPUs (AMD EPYC).", "r²SCAN single point (28 atoms, 32 k-points): 10 s on 4 vCPUs (AMD EPYC).", "r²SCAN single point (28 atoms, 140 k-points): 11 s on 16 vCPUs (AMD EPYC).", "r²SCAN single point with band energies, 3 runs (28 atoms, 32 k-points): from 6 s (bands at 15 k-points) to 12 s (bands at 131 k-points) on 16 vCPUs (AMD EPYC), summing to 26 s.", "r²SCAN+SOC single point with band energies (28 atoms, 32 k-points, with a search for the band edges over many further k-points): 14 s on 16 vCPUs (AMD EPYC).", "Together these used 19 vCPU-minutes.", "Of these, the runs added for a study of the band edges with spin–orbit coupling (methods run: r²SCAN, r²SCAN+SOC) used 14 vCPU-minutes.", "A calculation may also rest on runs that weren't added for it."]}}